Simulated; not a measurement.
{"formula": "Cs3Fe2Br9", "space_group": "P6_3/mmc", "property": "magnetic ground state among collinear orders", "method": {"name": "r²SCAN+U+rVV10 (U = 2.5 eV on Fe)", "program": "dft", "known_error": "On oxides and halides with a U in our tests, it told rightly whether a magnet has a net moment or is an antiferromagnet in 158 of 184, missed measured ordered moments by 0.3 μB on average, and gave an order to 10 of 11 that really have none. Its competing phases and elements may have used one too. Put on one zero, their energies agreed within 0.13 meV per atom in nine of ten, but about one magnetic run in fifty ended in another state."}, "notes": ["The moments are spins alone, and a site's is that within a sphere whose radius is about 0.4 of its atom's shortest bond.", "A label such as Br1 counts that element's sites, in the structure's order.", "In our tests on five chlorides and bromides, the gap in r²SCAN with a U was up to 1.5 eV too narrow."], "caution": "Some of these results are doubtful; see the notes after them.", "values": {"magnetic_order": "antiferromagnetic", "kind_of_order_is_decided_in_this_method": true, "net_moment_μB_per_formula_unit": 0.0, "site_moments_μB": {"Fe": [3.97, -3.97], "Br1": [0.14, -0.14], "Br2": [0.13, -0.13]}, "list_of_orders": [{"order": "the ground state's order (spins opposed in none of the Fe–Fe pairs at 3.55 Å and 2/3 at 7.22 Å)", "energy_meV_per_magnetic_atom": -11.2}, {"order": "spins opposed in none of the Fe–Fe pairs at 3.55 Å and 1/3 at 7.22 Å", "energy_meV_per_magnetic_atom": -9.6}, {"order": "spins opposed in all of the Fe–Fe pairs at 3.55 Å and 2/3 at 7.22 Å", "energy_meV_per_magnetic_atom": -6.1}, {"order": "spins opposed in none of the Fe–Fe pairs at 3.55 Å and all at 7.22 Å", "energy_meV_per_magnetic_atom": -5.0}, {"order": "parallel spins", "energy_meV_per_magnetic_atom": 0}]}, "structure": {"cell": {"a": 7.524, "c": 18.628}, "sites": [["Cs", "2b", 0, 0, 0.25], ["Cs", "4f", "1/3", "2/3", 0.0802], ["Fe", "4f", "1/3", "2/3", 0.6548], ["Br", "6h", 0.5113, 0.0226, 0.25], ["Br", "12k", 0.1715, 0.343, 0.5875]], "relaxed_in": "r²SCAN+U+rVV10 (U = 2.5 eV on Fe)", "starting_structure": "a measured one from the Crystallography Open Database"}, "measured": ["The measured magnetic order is antiferromagnetic, down to 2 K, from the magnetic susceptibility (Wei et al., arXiv:1710.07514, 2017).", "A real order can be non-collinear, or repeat over a longer distance than any of the few arrangements that are calculated."], "ground_state": {"method": "r²SCAN+U+rVV10", "program": "dft", "energy_above_hull_meV_per_atom": 0}, "notes_on_the_results": {"notes": ["By their coarse meshes of k-points, the list's energies can be several meV off.", "Spins are parallel out to 3.55 Å, and opposed in 2/3 of the Fe–Fe pairs at 7.22 Å and in 2/3 at 7.52 Å. The spins form alternating (110) layers, 3.8 Å apart.", "This is the lowest state found from ten collinear starts. The list's distances and energies, per Fe, are from rougher runs with fewer k-points, on the structure relaxed from parallel spins. With the full k-points, and relaxed only where that promised a gain, this state lies 11.2 meV per Fe below parallel spins. Relaxing this order promised next to no gain, so its structure is the one to which the parallel start relaxed. The list leaves out further states, from −4.5 up."]}}